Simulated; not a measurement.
{"formula": "TaSe2", "space_group": "Fmm2", "property": "orbital make-up of the electronic states", "method": {"name": "r²SCAN+rVV10, with Löwdin's projections of the states", "program": "our DFT code", "known_error": "In our tests on 61 crystals, our DFT code and VASP agreed within 0.05 eV on a centre and 1 point on a share nine times in ten, but another choice of orbitals often changes a share by 10 to 60% of itself, and typically moves a centre by 0.1 eV, or by 0.3 for an early metal's d and 0.7 for a metal's p."}, "notes": ["Our DFT code projects the states on free atoms' orbitals, made orthogonal by Löwdin's method, and our own script averages over energy, so counts and shares are approximate.", "A shell's centre is the mean energy of the middle 80% of its filled states, over all its element's atoms, and its marks are the means around their 10% and 90% points. Its count includes its share of the bonds, so a formally empty shell has one too.", "Energies are from the valence-band top, and states are counted down to −17 eV. A shell may have gaps between its marks, so its centre is a mean and needn't be a level. Weight in a distant band can pull a mark far out, and the centre too.", "The shares of the highest filled and the lowest empty state are means over any states that are degenerate with them. Those within 0.3 eV can differ, since a flatter band nearby can outweigh that state.", "The rest of the states lies in shells that aren't named, such as most elements' outer s, or in no orbital, as between the atoms. Most metals' empty p shells aren't projected on, so their neighbours' counts and shares take in part of that weight.", "These states are calculated without spin–orbit coupling, which would split Se 4p and Ta 5d, and could mix or swap the make-up of the band edges.", "The remaining notes are on the crystal's structure and ground state.", "The magnetic orders were compared without spin–orbit coupling, which is strong on Ta, and can change which is lowest.", "r²SCAN+rVV10 can choose the wrong magnetic order, or give one to a crystal that really has none."], "caution": "The crystal's structure or ground state is in some doubt; see the notes after the results.", "structure": {"cell": {"a": 3.463, "b": 13.163, "c": 5.955}, "sites": [["Ta", "4a", 0, 0, 0], ["Se", "8c", 0, 0.1266, 0.3329]], "relaxed_in": "r²SCAN+rVV10", "starting_structure": "a calculated one from the Open Quantum Materials Database"}, "values": {"filled_shells": {"Ta 5d": {"electrons_per_atom": 3.9, "centre_eV": null, "lower_mark_eV": null, "upper_mark_eV": -0.3}, "Se 4p": {"electrons_per_atom": 4.3, "centre_eV": -3.0, "lower_mark_eV": -5.2, "upper_mark_eV": -1.2}}, "shares_within_0.3_eV_of_the_valence_band_top_percent": {"Ta 5d": 71, "Se 4p": 24, "the rest": 5}, "shares_within_0.3_eV_of_the_conduction_band_bottom_percent": {"Ta 5d": 77, "Se 4p": 17, "the rest": 5}, "shares_of_the_highest_filled_state_percent": {"Ta 5d": 70, "Se 4p": 24, "the rest": 5}, "shares_of_the_lowest_empty_state_percent": {"Ta 5d": 79, "Se 4p": 16, "the rest": 5}}, "ground_state": {"method": "r²SCAN+rVV10", "program": "our DFT code", "energy_above_hull_meV_per_atom": 0, "magnetic_order": "antiferromagnetic"}, "notes_on_the_results": {"notes": ["Part of Ta 5d lies far down, among the s bands, which pull its lower mark down to −8.6 eV, and can pull its centre too, which comes out at −2.86 eV, so neither is given as a value.", "The remaining notes are on the crystal's structure and ground state.", "The crystal's relaxation moved far from the starting structure.", "The crystal's relaxation began in space group Cmm2 with 6 atoms in the primitive cell, and ended within 0.03 Å of the higher symmetry of space group Fmm2.", "Calculated moments can open a gap as narrow as this crystal's in one that is really a metal, as r²SCAN's do in TaSe₂, though a real gap may also be wider."]}, "run_times": {"this_property": ["Our DFT code, r²SCAN+rVV10 single point with density of states (12 atoms, 9×9×9 k-mesh, 17×17×17 k-mesh for the density of states, spin-polarised): 13 min on 16 vCPUs (Intel Xeon)."]}}